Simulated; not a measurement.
{"material": "A free film of polar orthorhombic (Pca2₁) Hf0.5Zr0.5O2 with (100) faces, 6 layers of cations thick, in a 1×2 cell, at its crystal's own lattice, bare, doped with 1 × (2 Gd for Hf and 1 O vacancy) in the cell", "series": ["A free film of Hf0.5Zr0.5O2, 6 layers of cations thick, with 4 in each, at its crystal's own lattice, doped with 1 × (2 Gd for Hf and 1 O vacancy) in the cell. What changes is the phase and its face.", "A free film of a compound in the phase polar orthorhombic (Pca2₁) with (100) faces, 6 layers of cations thick, in a 1×2 cell, at its crystal's own lattice, bare, doped with 1 × (2 Gd for the host's cation and 1 O vacancy) in the cell. What changes is the compound.", "A free film of polar orthorhombic (Pca2₁) Hf0.5Zr0.5O2 with (100) faces, 6 layers of cations thick, in a 1×2 cell, at its crystal's own lattice, bare, doped with 1 × (a dopant's neutral group) in the cell. What changes is the dopant."], "method": "Plane-wave PAW DFT in VASP 6.6.1, with static nuclei and a 600 eV cutoff, on a neutral periodic film of Zr12Hf10Gd2O47 with 14 Å of vacuum and a dipole correction. It was cut from the crystal's r²SCAN+rVV10 structure (indexed on a cell of 5.248, 5.039 and 5.061 Å at 90.0°, 90.2° and 90.0°), with a face of 5.039 × 10.123 Å at 90.0°. Hf and Zr fill alternate planes, which cross the film. The 4f shell of Gd is held in the core. Energies are on a 2×1 k-mesh that is shifted off Γ. Levels are on a 2×1 one with Γ, which can miss a band's edge, and so are HSE06's energies, as differences from r²SCAN+rVV10's. One-shot HSE06 is HSE06's energy and levels on r²SCAN+rVV10's orbitals, without self-consistency. There is no vibrational energy, substrate or electrode. The cell has 24 cation sites, 4 in each layer, so the dopants aren't dilute. At each depth the learned potential PET-MAD, with an electrostatic term of ours, searched their sites and surroundings, from the undoped film's r²SCAN+rVV10 structure. The dopants stay in the named layers of cations, or for an anion beside them, and anything that only balances their charge may lie about a layer further. The middle is only 2 layers under a face's, so it isn't the bulk. It is both central layers, which dopants may share, so the sign of the vacuum's step there can depend on which the search took. A dopant may also take a Zr's place, and that Zr then takes a nearby Hf's in its layer. r²SCAN+rVV10 relaxed the lowest few, with every atom free and steps from PET-MAD, and the other functionals' values are single points on the lowest that keeps the phase, or failing that the lowest. For the solution energy the undoped film takes up 2 cations of bixbyite Gd2O3 and gives off 2 cations of monoclinic HfO2. By our own mark, a doped film keeps its phase if the bonds of the half of its cations that lie furthest from the dopants are, as vectors, within 0.16 Å of the undoped film's on average.", "known_errors": ["r²SCAN+rVV10's segregation energies, against 4 estimated from annealed surfaces (Y in ZrO2 and Al2O3, Ca in MgO and Mg in Al2O3): 143% off on average (our mark is 50%), and 3 are too large in size; 4 of 4 have the right sign. This missed our marks. Their trends across dopants, and the solution energies, are unchecked.", "The crystals' ionisation energies in HSE06, one-shot or self-consistent, against 9 from photoemission on oxides and GaN: 7% off on average (our mark is 10%), and 3 are too large in size; the changes between them are 71% off (mark 50%), and 24 of 27 go the right way. This missed our marks.", "A search with twice the effort, from another seed, found a lower form, by over 0.05 eV a cell, in 3 of 35 of the dopants' depths that keep their phase. The largest gain was 1.05 eV a cell, or 70% of their mean solution energy.", "In PBEsol, Quantum ESPRESSO's energies for each area differ from VASP's by 1.1% on average, in 82 of our bare films.", "On average over the 306 of our bare Hf0.5Zr0.5O2 films that had both, one-shot HSE06 differs from self-consistent HSE06 by 0.2% in the energy for each area, +0.05 eV (+0.6%) in the ionisation energy and +0.13 eV (+2.4%) in the gap.", "A dopant's own empty level may be further off. One-shot gaps are wider than self-consistent ones by 10% in TiO2, 32% in CeO2, and within 5% of them in our other compounds that had both.", "A doped film often has several nearly tied forms, and which is lowest can change the vacuum's step by 1 eV, or as much as its whole size."], "doubts": ["Some of these results are doubtful; see the notes after them."], "thickness_at_the_crystal's_density_nm": 1.57, "segregation_energy_eV_per_Gd": {"about": "The film's energy with the dopants there, over that with them in its middle.", "in the top layer": {"r²SCAN+rVV10": -0.608, "r²SCAN": -0.536, "PBEsol": -0.526, "LDA": -0.61, "one-shot HSE06": -0.486, "methods_agree_on_the_sign": "yes"}, "in the second layer": {"r²SCAN+rVV10": -0.54, "r²SCAN": -0.547, "PBEsol": -0.592, "LDA": -0.566, "one-shot HSE06": -0.586, "methods_agree_on_the_sign": "yes"}}, "about_the_edges": "Against the vacuum beside each face. The film's own edges are its last filled and first empty levels, wherever in the film they lie.", "the_undoped_film's_own_edges_eV": {"r²SCAN+rVV10": {"top": {"ionisation_energy": 7.39, "electron_affinity": 3.5}, "bottom": {"ionisation_energy": 7.58, "electron_affinity": 3.69}, "gap": 3.89}, "one-shot HSE06": {"top": {"ionisation_energy": 8.16, "electron_affinity": 3.04}, "bottom": {"ionisation_energy": 8.35, "electron_affinity": 3.23}, "gap": 5.12}}, "about_the_sites": "Coordinations are Hoppe's effective ones, with their weighted bond lengths, and charges are Bader's. A vacancy's place is the undoped film's O site that is left over when the others are paired with the doped film's anions. Those often move so that two or more sites share the vacancy, and another of them, a few Å away, could then as well have been given.", "with_the_dopants": {"in the top layer": {"search": "PET-MAD relaxed 807 starts, of which 107 left the phase, and r²SCAN+rVV10 relaxed 4. Of PET-MAD's starts, 11 came from the forms that like dopants or hosts take. The others ended -0.35 (out of the phase), +0.03 and +0.10 eV from this one.", "r²SCAN+rVV10_change_in_the_bonds_far_from_them_A": 0.02, "that_change_in_each_layer_from_the_top_A": [0.8, 0.41, 0.14, 0.04, 0.02, 0.01], "solution_energy_eV_per_Gd": {"r²SCAN+rVV10": 0.033, "r²SCAN": 0.115, "PBEsol": 0.016, "LDA": -0.155, "one-shot HSE06": 0.122, "methods_agree_on_the_sign": "no"}, "change_from_the_undoped_film_in_the_top's_vacuum_over_the_bottom's_eV": {"r²SCAN+rVV10": -1.32, "r²SCAN": -1.33, "PBEsol": -1.26, "LDA": -1.25}, "the_film's_own_edges_eV": {"r²SCAN+rVV10": {"top": {"ionisation_energy": 6.07, "electron_affinity": 2.2}, "bottom": {"ionisation_energy": 7.59, "electron_affinity": 3.72}, "gap": 3.87}, "one-shot HSE06": {"top": {"ionisation_energy": 6.84, "electron_affinity": 2.0}, "bottom": {"ionisation_energy": 8.36, "electron_affinity": 3.52}, "gap": 4.84}}, "r²SCAN+rVV10_sites": [{"what": "Gd", "depth_under_the_top_layer_A": -0.09, "coordination": 4.9, "bond_A": 2.228, "bader_charge_e": 2.08}, {"what": "Gd", "depth_under_the_top_layer_A": -0.27, "distances_to_those_before_A": [3.8], "coordination": 4.4, "bond_A": 2.236, "bader_charge_e": 2.08}, {"what": "O vacancy", "depth_under_the_top_layer_A": -1.07, "distances_to_those_before_A": [2.39, 2.49]}]}, "in the second layer": {"search": "PET-MAD relaxed 809 starts, of which 103 left the phase, and r²SCAN+rVV10 relaxed 5. Of PET-MAD's starts, 13 came from the forms that like dopants or hosts take. The others ended +0.89 (out of the phase), +0.92, +0.98 and +1.06 eV from this one.", "r²SCAN+rVV10_change_in_the_bonds_far_from_them_A": 0.02, "that_change_in_each_layer_from_the_top_A": [0.99, 0.53, 0.1, 0.03, 0.01, 0.01], "solution_energy_eV_per_Gd": {"r²SCAN+rVV10": 0.101, "r²SCAN": 0.104, "PBEsol": -0.05, "LDA": -0.111, "one-shot HSE06": 0.022, "methods_agree_on_the_sign": "no"}, "change_from_the_undoped_film_in_the_top's_vacuum_over_the_bottom's_eV": {"r²SCAN+rVV10": -0.02, "r²SCAN": -0.01, "PBEsol": -0.01, "LDA": -0.01}, "the_film's_own_edges_eV": {"r²SCAN+rVV10": {"top": {"ionisation_energy": 7.38, "electron_affinity": 3.35}, "bottom": {"ionisation_energy": 7.59, "electron_affinity": 3.56}, "gap": 4.02}, "one-shot HSE06": {"top": {"ionisation_energy": 8.15, "electron_affinity": 2.93}, "bottom": {"ionisation_energy": 8.36, "electron_affinity": 3.14}, "gap": 5.22}}, "r²SCAN+rVV10_sites": [{"what": "Gd", "depth_under_the_top_layer_A": 2.41, "coordination": 6.7, "bond_A": 2.316, "bader_charge_e": 2.15}, {"what": "Gd", "depth_under_the_top_layer_A": 2.6, "distances_to_those_before_A": [4.77], "coordination": 5.6, "bond_A": 2.288, "bader_charge_e": 2.1}, {"what": "O vacancy", "depth_under_the_top_layer_A": 1.11, "distances_to_those_before_A": [4.2, 2.4]}]}, "in the middle": {"search": "PET-MAD relaxed 879 starts, of which 408 left the phase, and r²SCAN+rVV10 relaxed 4. Of PET-MAD's starts, 15 came from the forms that like dopants or hosts take. The others ended -0.25 (out of the phase), +0.08 and +0.09 eV from this one.", "r²SCAN+rVV10_change_in_the_bonds_far_from_them_A": 0.13, "that_change_in_each_layer_from_the_top_A": [0.01, 0.04, 0.13, 0.38, 0.42, 0.36], "solution_energy_eV_per_Gd": {"r²SCAN+rVV10": 0.64, "r²SCAN": 0.651, "PBEsol": 0.541, "LDA": 0.454, "one-shot HSE06": 0.608, "methods_agree_on_the_sign": "yes"}, "change_from_the_undoped_film_in_the_top's_vacuum_over_the_bottom's_eV": {"r²SCAN+rVV10": 0.44, "r²SCAN": 0.44, "PBEsol": 0.4, "LDA": 0.39}, "the_film's_own_edges_eV": {"r²SCAN+rVV10": {"top": {"ionisation_energy": 7.65, "electron_affinity": 3.63}, "bottom": {"ionisation_energy": 7.41, "electron_affinity": 3.39}, "gap": 4.02}, "one-shot HSE06": {"top": {"ionisation_energy": 8.42, "electron_affinity": 3.21}, "bottom": {"ionisation_energy": 8.17, "electron_affinity": 2.97}, "gap": 5.21}}, "r²SCAN+rVV10_sites": [{"what": "Gd", "depth_under_the_top_layer_A": 7.88, "coordination": 6.4, "bond_A": 2.269, "bader_charge_e": 2.09}, {"what": "Gd", "depth_under_the_top_layer_A": 7.92, "distances_to_those_before_A": [3.68], "coordination": 5.6, "bond_A": 2.248, "bader_charge_e": 2.07}, {"what": "O vacancy", "depth_under_the_top_layer_A": 9.09, "distances_to_those_before_A": [2.36, 2.06]}]}}, "r²SCAN+rVV10_structure_with_the_dopants_in_the_top_layer": {"cell_A": [[5.039, 0.0, 0.0], [0.0, 10.123, 0.0], [0.0, 0.0, 29.4]], "fractional_positions": {"O": "0.9105 0.2625 0.7620; 0.2164 0.7735 0.7527; 0.6603 0.5737 0.7459; 0.8659 0.0073 0.7041; 0.1233 0.4625 0.6994; 0.4986 0.2552 0.6887; 0.5392 0.7543 0.6711; 0.3902 0.0041 0.6708; 0.0260 0.7294 0.6676; 0.9870 0.2452 0.6658; 0.5703 0.4959 0.6624; 0.9995 0.0164 0.6072; 0.0679 0.5219 0.6071; 0.5249 0.2329 0.5975; 0.4799 0.7381 0.5863; 0.4921 0.9840 0.5829; 0.5303 0.4886 0.5784; 0.9858 0.7572 0.5743; 0.0484 0.2802 0.5723; 0.9197 0.0302 0.5180; 0.9218 0.5245 0.5159; 0.4453 0.2281 0.5058; 0.4345 0.7306 0.5012; 0.4451 0.9810 0.4923; 0.4467 0.4807 0.4919; 0.9137 0.7777 0.4796; 0.9182 0.2751 0.4794; 0.0298 0.0279 0.4273; 0.0331 0.5285 0.4266; 0.5066 0.2312 0.4157; 0.5122 0.7312 0.4137; 0.5062 0.4822 0.4015; 0.5037 0.9822 0.4014; 0.0349 0.2757 0.3892; 0.0369 0.7752 0.3886; 0.9305 0.0219 0.3363; 0.9311 0.5216 0.3359; 0.4576 0.2301 0.3274; 0.4562 0.7305 0.3263; 0.4554 0.4812 0.3074; 0.4558 0.9807 0.3073; 0.9364 0.2637 0.2993; 0.9355 0.7638 0.2989; 0.9749 0.9956 0.2437; 0.9746 0.4952 0.2435; 0.4704 0.2277 0.2386; 0.4703 0.7272 0.2380", "Gd": "0.8109 0.8123 0.7302; 0.1895 0.1367 0.7241", "Zr": "0.7737 0.3873 0.7186; 0.3271 0.6268 0.7118; 0.2764 0.3651 0.6336; 0.2498 0.8652 0.6284; 0.7217 0.3508 0.5393; 0.7010 0.8601 0.5364; 0.2385 0.3561 0.4486; 0.2399 0.8549 0.4474; 0.7173 0.3573 0.3583; 0.7158 0.8567 0.3581; 0.2311 0.3566 0.2689; 0.2322 0.8562 0.2687", "Hf": "0.7052 0.1050 0.6448; 0.7506 0.6338 0.6234; 0.2319 0.1113 0.5514; 0.2454 0.6008 0.5462; 0.7096 0.1059 0.4589; 0.7111 0.6054 0.4581; 0.2377 0.1079 0.3684; 0.2408 0.6072 0.3677; 0.7173 0.1116 0.2763; 0.7169 0.6117 0.2759"}}, "notes_on_the_results": {"doubts": ["The film with the dopants in the top layer is only metastable. Another, in which the bonds far from them change by 0.45 Å, lies 0.35 eV a cell lower in r²SCAN+rVV10. No barrier towards the lower film was calculated, so this one may only rest on a shoulder on the way there.", "With the host's own atoms put back, the film with the dopants in the second layer relaxes in PET-MAD to 1.64 eV over the undoped film, so its values probably include a lasting rearrangement of the host.", "The film with the dopants in the middle is only metastable. Another, in which the bonds far from them change by 0.29 Å, lies 0.25 eV a cell lower in r²SCAN+rVV10. No barrier towards the lower film was calculated, so this one may only rest on a shoulder on the way there.", "With the dopants in the middle, the bonds of a face's layer change by 0.36 Å, though the film passes our mark, so the values that count from it include that rearrangement.", "The undoped film may have such a lower form too, whether or not its own record has found one, so this doesn't show that the dopants cause it."]}, "run_times": ["a crystal's r²SCAN+rVV10 relaxation in VASP, with steps from PET-MAD, 2 runs (12 atoms): 281 to 473 s each on 16 vCPUs (AMD EPYC, Intel Xeon).", "a search of the faces with the learned potential PET-MAD, 4 runs (36 to 72 atoms): 195 to 496 s each on 16 vCPUs (AMD EPYC, Intel Xeon).", "a film's r²SCAN+rVV10 relaxation in VASP, with steps from PET-MAD, 19 runs (36 to 72 atoms): 709 to 2,165 s each on 16 vCPUs (AMD EPYC, Intel Xeon).", "a search of the dopants' sites with the learned potential PET-MAD, 12 runs (71 atoms): 311 to 667 s each on 32 vCPUs (AMD EPYC, Intel Xeon).", "a search of the dopants' sites with the learned potential PET-MAD, 9 runs (71 atoms): 18 to 111 s each on 8 vCPUs (AMD EPYC, Intel Xeon).", "a film's single points in VASP, in r²SCAN+rVV10, r²SCAN, PBEsol and the LDA, with Bader's charges by critic2, 4 runs (71 to 72 atoms): 1,290 to 1,780 s each on 16 vCPUs (AMD EPYC, Intel Xeon).", "a film's one-shot HSE06 single point in VASP, after one in r²SCAN+rVV10, 4 runs (71 to 72 atoms): 536 to 1,021 s each on 16 vCPUs (AMD EPYC, Intel Xeon).", "a crystal's single points in VASP, in r²SCAN+rVV10, r²SCAN, PBEsol and the LDA, with Bader's charges by critic2 (24 atoms): 302 s on 8 vCPUs (AMD EPYC).", "a crystal's one-shot HSE06 single point in VASP, after one in r²SCAN+rVV10, 2 runs (24 to 40 atoms): 170 to 790 s each on 16 vCPUs (AMD EPYC).", "a crystal's r²SCAN+rVV10 relaxation in VASP, with steps from PET-MAD (40 atoms): 1,020 s on 32 vCPUs (Intel Xeon).", "a crystal's single points in VASP, in r²SCAN+rVV10, r²SCAN, PBEsol and the LDA, with Bader's charges by critic2 (40 atoms): 700 s on 32 vCPUs (AMD EPYC).", "a crystal's single points in VASP, in r²SCAN+rVV10, r²SCAN, PBEsol and the LDA, with Bader's charges by critic2 (12 atoms): 176 s on 16 vCPUs (AMD EPYC).", "a crystal's one-shot HSE06 single point in VASP, after one in r²SCAN+rVV10 (12 atoms): 135 s on 8 vCPUs (AMD EPYC)."]}